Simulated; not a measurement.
{"formula": "Ba3Ca2Mg7", "space_group": "R-3m", "property": "plasma frequency and Fermi velocity", "method": {"name": "r²SCAN", "program": "The DFT code and BoltzTraP2 26.3.1", "known_error": "In our tests on 28 metals, its plasma frequencies missed the measured ones by 13% in the median and were mostly too high, most of all in the magnets Fe and FeSn, at 1.7 and 2.6 times the measured."}, "notes": ["BoltzTraP2 interpolated the bands from 1030 irreducible k-points. The sums over the Fermi surface are at 300 K, without spin–orbit coupling. The plasma frequency is Drude's, unscreened. All electrons are taken to have one mean free path λ, which isn't calculated. Correlations that make electrons heavier are left out."], "structure": {"cell": {"a": 6.753, "c": 32.183}, "sites": [["Ba", "3a", 0, 0, 0], ["Ba", "6c", 0, 0, 0.1391], ["Ca", "6c", 0, 0, 0.3323], ["Mg", "3b", 0, 0, 0.5], ["Mg", "18h", 0.1658, 0.8342, 0.42]], "relaxed_in": "r²SCAN", "starting_structure": "a calculated one from the Alexandria database"}, "values": {"plasma_frequency_eV": 2.59, "rms_fermi_velocity_1e5_m_per_s": 3.03, "resistivity_times_mean_free_path_1e-16_ohm_m2": 24.7, "lowest_plasma_frequency_eV": 2.37, "highest_plasma_frequency_eV": 2.69, "resistivity_times_mean_free_path_along_best_axis_1e-16_ohm_m2": 22.7, "resistivity_times_mean_free_path_along_worst_axis_1e-16_ohm_m2": 29.9}, "ground_state": {"method": "r²SCAN", "program": "dft", "energy_above_hull_meV_per_atom": 53, "magnetic_order": "none"}, "notes_on_the_results": {"notes": ["The plasma frequency is 2.69 eV in the ab plane and 2.37 along c, with a root mean square of 2.59. On their own k-mesh, these sums have 0.99 states per eV and atom at the Fermi level.", "The resistivity times λ is 22.7 × 10⁻¹⁶ Ω m² in the ab plane and 29.9 along c, with a harmonic mean of 24.7."]}, "run_times": {"this_property": ["r²SCAN single point with band energies, 9 runs (12 atoms, 108 k-points): from 10 s (bands at 28 k-points) to 57 s (bands at 1,030 k-points) on 16 vCPUs (AMD EPYC), summing to 3.3 min.", "BoltzTraP2, band interpolation and Boltzmann transport, 5 runs (12 atoms, 9 bands): from 3 s (28 irreducible k-points) to 8 s (1,030 irreducible k-points) on 4 vCPUs (AMD EPYC), summing to 21 s.", "Together these used 54 vCPU-minutes."]}}